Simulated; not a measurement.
{"formula": "Gd3PdAl3Ge2", "space_group": "P-62m", "property": "Bader charges", "method": {"name": "r²SCAN, with Bader's analysis of the density", "program": "our DFT code", "known_error": "In our tests on over 100 crystals, our DFT code's and VASP's mean charges of an element differed by 0.01 e in the median, and by about 0.3 e at most, in perchlorates, where our DFT code's match a calculation with all the electrons."}, "notes": ["A Bader charge is not an oxidation state: in a salt it's usually smaller, and in an alloy it also counts how the atoms share the space.", "Our own script averages the atoms' charges, and gives any maximum of the density on a bond between two like atoms of a non-metal or metalloid to those atoms.", "Electrons between the atoms, as in an electride, count as an atom's unless the density has a maximum there.", "The remaining notes are on the crystal's structure and ground state.", "r²SCAN can choose the wrong magnetic order in a metal."], "caution": "The crystal's structure or ground state is in some doubt; see the notes after the results.", "values": {"mean_charges_e": {"Gd": 1.41, "Pd": -2.66, "Al": 0.82, "Ge": -2.02}, "mean_basin_volumes_Å3": {"Gd": 18.1, "Pd": 29.1, "Al": 13.8, "Ge": 28.7}}, "structure": {"cell": {"a": 7.014, "c": 4.282}, "sites": [["Gd", "3f", 0.4147, 0, 0], ["Pd", "1a", 0, 0, 0], ["Al", "3g", 0.7694, 0, 0.5], ["Ge", "2d", "1/3", "2/3", 0.5]], "relaxed_in": "r²SCAN", "starting_structure": "a calculated one from the Open Quantum Materials Database"}, "ground_state": {"method": "r²SCAN", "program": "our DFT code", "energy_above_hull_meV_per_atom": 0, "magnetic_order": "antiferromagnetic", "kind_of_order_is_decided_in_this_method": false}, "notes_on_the_results": {"notes": ["The remaining notes are on the crystal's structure and ground state.", "The magnetic order is undecided, since the lowest states are too close to rank with confidence.", "In its magnetic order, a distortion strains the crystal by up to 0.2% and shifts atoms by up to 0.01 Å, which is averaged out in the structure that is given."]}, "run_times": {"this_property": ["Our DFT code, r²SCAN single point with Bader charges (18 atoms, 288 k-points, spin-polarised): 3.5 min on 16 vCPUs (Intel Xeon)."]}}